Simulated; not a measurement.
{"formula": "Bi2Se3", "space_group": "R-3m", "property": "a dopant's or impurity's charge states, levels and formation energy", "of": {"defect": "B on Bi's site"}, "series": ["Guests on Bi's site in Bi2Se3 (R-3m)", "B on Bi's site in different crystals"], "results": {"r²SCAN+rVV10": {"method": {"name": "r²SCAN+rVV10 supercell at one k-point, searched from several starting structures in PBEsol, corrected for its size, and set against HSE06's band edges, with the energies of the states that are stable or nearly so from a larger supercell of 95 atoms at four k-points", "program": "VASP 6.6.1 for the supercells and the alignment of the band edges, and our DFT code for the host's permittivities, gap in HSE06 and competing phases, with our own scripts for the search, the relaxations and the size correction", "known_error": "As it's run here, against 16 measured levels of s and p elements on a site (12 in Si or Ge), this method was 0.09 eV off on average, or 7% of the gap (34% at worst), where guessing mid-gap is 31% off. That passed our mark. It gave no value for 2 more. For impurities of all sorts it missed our pass mark in Ge, since it lacked over a fifth of the levels and it often mistook the change from one guest to another: 29 levels were 24% of the gap off on average, and mostly too high. The tests of the method as it's run here weren't blind: the calculation, and our rules for which values count, were refined after results on those cases had been seen, though nothing was fitted to them. Formation energies were checked only for 8 interstitial 3d metals in Si, and were 0.43 eV (16%) from measured ones on average, and mostly too low.", "formation_energies": "They are VASP's, all raised by 0.01 eV, which is our DFT code's difference from it on single points at a charge of 0, each with its own elements. That is because VASP's PAW files here are lighter."}, "values": {"host_band_gap_in_HSE06_eV": 0.81, "stable_charges": [0], "further_charges_may_be_stable": true, "transition_levels": [], "formation_energy_with_fermi_level_at_valence_band_top_eV": {"0": 1.03, "-2": 3.53}, "formation_energy_with_fermi_level_in_mid_gap_eV": 1.03, "growth_for_these_energies": {"favours_the_defect": "most", "chemical_potentials_from_elements_at_0_K_eV": {"B": -0.44, "Bi": -1.04}, "in_equilibrium_with": ["solid BSe₂ from the Materials Project", "solid BSe from our own calculations"]}}, "bader_charges": {"method": "Bader's partition of r²SCAN+rVV10's density in our DFT code, on VASP's structures and spins, in units of e. They are usually much smaller than formal charges.", "by_the_cell's_charge": {"0": {"guest": 0.91, "atom_that_it_replaces": 1.11, "nearest_neighbours": [{"element": "Se", "count": 3, "mean_charge": -0.68, "in_the_perfect_crystal": -0.66}]}}}, "second_code": {"method": "Our DFT code repeated the stable states in r²SCAN+rVV10 as single points on VASP's structures and spins, with its own PAW files and its own energies of the elements. It then searched each for a lower electronic state, with the spin free and the atoms held. The structures, the band edges, any change in a larger supercell and any hydrogen-like estimate are taken from the first calculation, so those aren't checked.", "formation_energy_from_the_elements_in_mid_gap": {"VASP_eV": 1.63, "dft_eV": 1.64, "difference_as_percent": 0.2}, "search_by_charge": {"0": "It found no state more than 0.05 eV lower."}}}, "HSE06": {"method": {"name": "HSE06 supercell at one k-point, with the atoms relaxed from where r²SCAN+rVV10 left them after a search in PBEsol, and corrected for its size, with r²SCAN+rVV10's changes of energy in a larger supercell of 95 atoms at four k-points", "program": "Our DFT code, after the semilocal runs in VASP 6.6.1, with our own scripts for the search, the relaxations and the size correction", "known_error": "As it's run here, against 18 measured levels of s and p elements on a site (13 in Si or Ge), this method was 0.08 eV off on average, or 9% of the gap (36% at worst), and mostly too high, where guessing mid-gap is 32% off. That passed our mark. For impurities of all sorts it missed our pass mark in Ge, since it lacked over a fifth of the levels and it often mistook the change from one guest to another: 30 levels were 24% of the gap off on average, and mostly too high. The tests of the method as it's run here weren't blind: the calculation, and our rules for which values count, were refined after results on those cases had been seen, though nothing was fitted to them."}, "values": {"host_band_gap_eV": 0.84, "stable_charges": [0], "further_charges_may_be_stable": true, "transition_levels": []}}, "DD-RSH-CAM": {"method": {"name": "DD-RSH-CAM supercell at one k-point, with the atoms relaxed from where r²SCAN+rVV10 left them after a search in PBEsol, and corrected for its size, with r²SCAN+rVV10's changes of energy in a larger supercell of 95 atoms at four k-points", "program": "Our DFT code, after the semilocal runs in VASP 6.6.1, with our own scripts for the search, the relaxations and the size correction", "known_error": "As it's run here, against 16 measured levels of s and p elements on a site (13 in Si or Ge), this method was 0.10 eV off on average, or 10% of the gap (42% at worst), and mostly too high, where guessing mid-gap is 31% off. That passed our mark. It gave no value for 2 more. For impurities of all sorts it missed our pass mark in Ge, since it lacked over a fifth of the levels and it often mistook the change from one guest to another: 30 levels were 23% of the gap off on average, and mostly too high. The tests of the method as it's run here weren't blind: the calculation, and our rules for which values count, were refined after results on those cases had been seen, though nothing was fitted to them."}, "values": {"host_band_gap_eV": 0.75, "stable_charges": [0], "further_charges_may_be_stable": true, "transition_levels": []}}}, "agreement": "The functionals r²SCAN+rVV10, HSE06 and DD-RSH-CAM agree that this defect stays neutral, with no donor or acceptor level. Further charges may be stable in each. These results aren't independent: the hybrids start from r²SCAN+rVV10's structures and spins, or from each other's, and try no other charge, and r²SCAN+rVV10 takes HSE06's band edges.", "formation_energy_from_the_elements_in_mid_gap": {"about": "The guest comes from its element at 0 K, and any atom that it replaces returns to its own, so no compound limits their chemical potentials. The Fermi level is in the middle of HSE06's gap, and each method has its own lowest charge there. The elements have r²SCAN's structures and magnetic orders in each method, but for weak moments and moves worth under 0.05 eV, and any change that r²SCAN found in a larger supercell is added in each. Unless it's noted otherwise, the r²SCAN and rev-vdW-DF2 values are VASP's, shifted by our DFT code's difference from it on single points in r²SCAN. The HSE06 value comes from the same code and supercells as its levels, with no dispersion forces. The rev-vdW-DF2 value comes from single points in VASP on r²SCAN's structures and spins, at each charge within 0.5 eV of the lowest in r²SCAN. HSE06's and rev-vdW-DF2's formation energies haven't been checked against measurements.", "r²SCAN+rVV10": {"program": "VASP, shifted towards our DFT code", "charge": 0, "energy_eV": 1.64}, "HSE06": {"program": "our DFT code", "charge": 0, "energy_eV": 1.43, "by_charge_with_fermi_level_at_valence_band_top_eV": {"0": 1.43}}, "rev-vdW-DF2": {"program": "VASP, shifted towards our DFT code", "charge": 0, "energy_eV": 1.7}, "agreement": {"on_the_sign": "they agree", "spread_eV": 0.27, "spread_as_percent_of_the_mean_size": 17}}, "explaining_quantities": {"about": "These are for the first supercell, and the charges that came out stable, except those whose energy is only an estimate. Each functional relaxes from the last one's structure, and stops once it's predicted to gain under 8 meV more (16 in r²SCAN, after its first step), so distances may be a few hundredths of an Å off its own minimum, or still the last one's. One k-point can split bonds that should be equal, by as much as 6% for a soft centre in a narrow gap, and so a splitting of that size doesn't show a real distortion. A guest's move off its site may be false too. Orbitals are Kohn–Sham ones at the supercell's one k-point, which misses the band edges, and count from that functional's own valence-band top with no correction for the cell's charge, so they aren't transition levels. The nearest atoms needn't all be bonded.", "host_band_edges_on_r²SCAN+rVV10's_structure_with_the_mean_potentials_aligned": {"r²SCAN+rVV10": {"valence_band_top_eV": 0.0, "conduction_band_bottom_eV": 0.59}, "HSE06": {"valence_band_top_eV": -0.17, "conduction_band_bottom_eV": 0.64}}, "host_static_permittivity_in_r²SCAN_principal_values": [14.5, 81.7, 81.7], "r²SCAN+rVV10": {"moments_and_shares": "within VASP's atomic spheres", "nearest_atoms_of_the_replaced_atom_Å": {"Se": [2.84, 2.85, 2.86, 3.07, 3.07, 3.07]}, "by_charge": {"0": {"nearest_atoms_Å": {"Se": [1.97, 1.98, 1.98, 3.95, 3.96, 3.96]}, "guest_off_its_site_Å": 1.14, "largest_move_of_a_host_atom_Å": 0.48, "the_cell's_moment_μB": 0, "highest_filled_orbital": {"eV": -0.34, "percent_on_the_guest": 0}, "lowest_empty_orbital": {"eV": 1.04, "percent_on_the_guest": 3}}}}, "HSE06": {"moments_and_shares": "Hirshfeld's and Voronoi's, in our DFT code", "nearest_atoms_of_the_replaced_atom_Å": {"Se": [2.84, 2.84, 2.85, 3.06, 3.06, 3.07]}, "by_charge": {"0": {"nearest_atoms_Å": {"Se": [1.96, 1.97, 1.97, 3.95, 3.97, 3.97]}, "guest_off_its_site_Å": 1.13, "largest_move_of_a_host_atom_Å": 0.49, "the_cell's_moment_μB": 0, "highest_filled_orbital": {"eV": -0.35, "percent_on_the_guest": 0}, "lowest_empty_orbital": {"eV": 1.34, "percent_on_the_guest": 2}}}}, "DD-RSH-CAM": {"moments_and_shares": "Hirshfeld's and Voronoi's, in our DFT code", "nearest_atoms_of_the_replaced_atom_Å": {"Se": [2.84, 2.84, 2.85, 3.07, 3.07, 3.07]}, "by_charge": {"0": {"nearest_atoms_Å": {"Se": [1.96, 1.97, 1.97, 3.96, 3.97, 3.97]}, "guest_off_its_site_Å": 1.13, "largest_move_of_a_host_atom_Å": 0.49, "the_cell's_moment_μB": 0, "highest_filled_orbital": {"eV": -0.37, "percent_on_the_guest": 0}, "lowest_empty_orbital": {"eV": 1.23, "percent_on_the_guest": 2}}}}}, "structure": {"host": {"relaxed_in": "r²SCAN+rVV10", "relaxed_by": "our DFT code", "cell": {"a": 4.145, "c": 29.28}, "sites": [["Bi", "6c", 0, 0, 0.3994], ["Se", "3a", 0, 0, 0], ["Se", "6c", 0, 0, 0.2143]], "starting_structure": "a measured one from the Crystallography Open Database"}, "defect_in_r²SCAN+rVV10": {"supercell_vectors_Å": [[-10.362, 3.589, 0.0], [-4.145, -4.786, -9.76], [-6.217, -5.982, 9.76]], "the_16_nearest_atoms_from_the_guest_by_charge_Å": {"0": [["Se", 1.69, -0.98, 0.25], ["Se", -1.7, -0.97, 0.25], ["Se", 0.0, 1.96, 0.25], ["Se", 2.08, 1.2, -3.13], ["Se", -2.1, 1.22, -3.13], ["Se", 0.01, -2.45, -3.11], ["Se", 2.07, 1.19, 3.24], ["Se", 0.04, -2.4, 3.22], ["Se", -2.1, 1.18, 3.24], ["Bi", -2.12, 3.46, -1.18], ["Bi", 4.06, 0.09, -1.19], ["Bi", -1.95, -3.57, -1.19], ["Bi", 2.12, 3.51, -1.22], ["Bi", 1.99, -3.61, -1.18], ["Bi", -4.14, 0.07, -1.19], ["Bi", 0.02, -0.02, 4.76]]}}}, "notes": {"on all the methods": ["Charges from 0 to −2 were calculated, in a supercell of 50 atoms whose images lie 11.0 Å apart. There, at one mean-value k-point, away from Γ, VASP relaxed 29 defect structures with PBEsol, and then, with r²SCAN+rVV10, the best at each charge that the defect held. A relaxation stops, often at its first step in the second functional, once it is predicted to gain under 4 meV more in the first or 8 meV in the second (16 after its first step), and that gain is counted. One that runs out of steps may have up to 50 meV left. The size correction (after Kumagai and Oba) uses a static permittivity of 15 to 82 by axis. Of the structures in PBEsol, 12 began from random distortions, at a charge of 0, and one of these came to no usable end. Where PBEsol left other forms near the best there, the lowest few were relaxed in r²SCAN+rVV10 too. Last, two in PBEsol began from the best structure of a nearby charge. That stage found no clearly lower state that is counted.", "No run was made at a positive charge, since the search stops where PBEsol shows no level of the defect's own for more holes, so such a state isn't ruled out.", "Only the nearest neighbours are listed, so longer bonds may be left out.", "Every value leaves out spin–orbit coupling, which in r²SCAN+rVV10 narrows the host's gap by 0.55 eV (91%).", "The host was relaxed with its symmetry kept. On a coarser k-mesh that both codes took, VASP's gap with the supercell's PAW files differs from our DFT code's in HSE06 by +0.001 eV (+0.1%), and in DD-RSH-CAM by +0.022 eV (+3.0%).", "DD-RSH-CAM's share of exact exchange comes from the electronic permittivity in r²SCAN, and wasn't made self-consistent. Fitted to the screening in the random-phase approximation on r²SCAN's bands, its inverse range is 1.19 Å⁻¹.", "Spin–orbit coupling closes the host's gap in r²SCAN, or nearly does, and may invert its bands, so that gap's change may understate how far the edges move.", "The search can still miss a lower structure. In 91 settled defects of a random sample, twelve further random starting structures at each charge that they held lowered the least energy at some Fermi level by over 0.1 eV in 11, in r²SCAN's first supercell. The median of those falls was 0.4 eV (17% of the gap), and the largest 1.9 eV. Counting unstable charges too, 27 of 424 states fell by over 0.1 eV. This record's values include no such further random structures.", "To scale any error here, 0.1 eV is 12% of this crystal's gap in HSE06. The tests and other runs of ours that the methods' notes cite mostly used earlier builds of the programs."], "on r²SCAN+rVV10": ["Aligned by the mean electrostatic potential, HSE06's valence-band top lies 0.17 eV below r²SCAN+rVV10's, and its conduction-band bottom 0.05 eV above r²SCAN+rVV10's, whose gap is 0.59 eV with the supercell's settings. Unless it is said below, a deep level stays put while those edges move, so its depth changes by that edge's shift.", "With r²SCAN+rVV10, VASP also relaxed the states that are stable or nearly so in a larger supercell, of 95 atoms whose images lie 14.3 Å apart, and corrected them likewise. That changed their energies by +0.07 eV at 0. In that cell they and the perfect crystal were last relaxed with four k-points in place of one, which by itself changed their energies by up to 0.11 eV. The results include those changes, while the structures are the first cell's. Any other charge takes the change of the nearest one that was repeated. Counting from the valence-band top, the first cell alone gave no level in the gap.", "The defect is neutral at every Fermi level, with no level in the gap. No negative state was found to be stable in the gap (though the crossing (0/−2) lies only 0.44 eV inside the conduction band).", "At a charge of 0, it has 3 Se at 1.97 Å, where Bi had 6 Se at 2.85 to 3.08 Å (of which 3 Se are now 3.96 Å away), and lies 1.1 Å off the site.", "The chemical potentials rest on energies at 0 K in r²SCAN+rVV10, by our DFT code, of the elements, the host and any competing phases, each relaxed within its symmetry and searched for lower magnetic states in small cells. Those phases were picked from lists of known and predicted crystals by earlier calculations and learned potentials' estimates, so one may have been missed. Unmeasured cells that seem to be only the host with a little of the guest weren't counted.", "The potentials depend on a compound of which our lists have no measured structure. If it isn't really so stable, the defect would usually cost less."], "on HSE06": ["Our DFT code then relaxed the perfect cell and two of the defect's structures in HSE06, on the same lattice but without dispersion forces. The perfect cell's atoms moved by up to 0.03 Å, which gained 0.04 eV, and the defect's structures were given the same moves beforehand. The valence-band top and the gap of 0.84 eV are HSE06's by our DFT code for the crystal's own cell, whose atoms were relaxed likewise, but on a k-mesh and with its symmetry kept. That widened the gap by 0.03 eV.", "At each structure's end our DFT code searched for a lower electronic state, with the net spin free. The atoms were held in that search, so it can miss a state that is lower only once they have moved. For the states that count it found none more than 0.03 eV lower.", "With r²SCAN+rVV10, VASP also relaxed the states that are stable or nearly so in a larger supercell, of 95 atoms whose images lie 14.3 Å apart, and corrected them likewise. That changed their energies by +0.07 eV at 0. In that cell they and the perfect crystal were last relaxed with four k-points in place of one, which by itself changed their energies by up to 0.11 eV. HSE06 wasn't run in that cell, and its energies at those charges are given the same changes. Any other charge takes the change of the nearest one that was repeated.", "The defect is neutral at every Fermi level, with no level found in the gap. No positive state was found to be stable in the gap. No negative state was found to be stable in the gap (though the crossing (0/−2) lies only 0.43 eV inside the conduction band).", "Counting from the valence-band top, the study from r²SCAN+rVV10's energies, in HSE06's gap of 0.81 eV on r²SCAN's structure, has no level in the gap.", "At a charge of 0, it has 3 Se at 1.97 Å, where Bi had 6 Se at 2.84 to 3.07 Å (of which 3 Se are now 3.96 Å away), and lies 1.1 Å off the site.", "The defect's own relaxation in HSE06 gained 0.02 eV at 0 and 0.06 eV at −2."], "on DD-RSH-CAM": ["Our DFT code then relaxed the perfect cell and two of the defect's structures in DD-RSH-CAM, on the same lattice but without dispersion forces. The perfect cell's atoms moved by up to 0.02 Å, which gained 0.01 eV, and the defect's structures were given the same moves beforehand. The valence-band top and the gap of 0.75 eV are DD-RSH-CAM's by our DFT code for the crystal's own cell, whose atoms were relaxed likewise, but on a k-mesh and with its symmetry kept. That widened the gap by 0.02 eV. DD-RSH-CAM's share of exact exchange falls from 100% at short range to 6% at long range, which is the inverse of the crystal's electronic permittivity, and is half way between at 0.4 Å.", "At each structure's end our DFT code searched for a lower electronic state, with the net spin free. The atoms were held in that search, so it can miss a state that is lower only once they have moved. For the states that count it found none more than 0.03 eV lower.", "With r²SCAN+rVV10, VASP also relaxed the states that are stable or nearly so in a larger supercell, of 95 atoms whose images lie 14.3 Å apart, and corrected them likewise. That changed their energies by +0.07 eV at 0. In that cell they and the perfect crystal were last relaxed with four k-points in place of one, which by itself changed their energies by up to 0.11 eV. DD-RSH-CAM wasn't run in that cell, and its energies at those charges are given the same changes. Any other charge takes the change of the nearest one that was repeated.", "The defect is neutral at every Fermi level, with no level found in the gap. No positive state was found to be stable in the gap. No negative state was found to be stable in the gap (though the crossing (0/−2) lies only 0.43 eV inside the conduction band).", "Counting from the valence-band top, the study from r²SCAN+rVV10's energies, in HSE06's gap of 0.8 eV, has no level in the gap.", "At a charge of 0, it has 3 Se at 1.97 Å, where Bi had 6 Se at 2.85 to 3.08 Å (of which 3 Se are now 3.97 Å away), and lies 1.1 Å off the site.", "The defect's own relaxation in DD-RSH-CAM gained 0.01 eV at 0 and 0.03 eV at −2."]}, "run_times": ["HSE06 single point, with a search for lower states, in our DFT code (50 atoms): 580 s on 8 vCPUs (Intel Xeon).", "HSE06 relaxation, with a search for lower states, in our DFT code, 3 runs (50 atoms): 338 to 467 s each on 8 vCPUs (AMD EPYC, Intel Xeon).", "HSE06 band edges of the host in our DFT code (5 atoms): 5 s on 16 vCPUs (AMD EPYC).", "HSE06 relaxation of the host's own cell in our DFT code (5 atoms): 45 s on 8 vCPUs (Intel Xeon).", "HSE06 band edges of the host in our DFT code (5 atoms): 14 s on 8 vCPUs (AMD EPYC).", "DD-RSH-CAM single point, with a search for lower states, in our DFT code (50 atoms): 701 s on 8 vCPUs (Intel Xeon).", "DD-RSH-CAM relaxation, with a search for lower states, in our DFT code, 3 runs (50 atoms): 358 to 680 s each on 8 vCPUs (AMD EPYC, Intel Xeon).", "DD-RSH-CAM band edges of the host in our DFT code, 2 runs (5 atoms): 8 to 17 s each on 16 vCPUs (AMD EPYC, Intel Xeon).", "DD-RSH-CAM relaxation of the host's own cell in our DFT code (5 atoms): 32 s on 8 vCPUs (AMD EPYC).", "HSE06 single point of a reference in our DFT code, 2 runs (2 to 12 atoms): 16 to 18 s each on 8 vCPUs (AMD EPYC).", "r²SCAN+rVV10 single point, with a search for lower states, in our DFT code, 2 runs (50 atoms): 61 to 172 s each on 8 vCPUs (AMD EPYC, Intel Xeon).", "r²SCAN+rVV10 single point of a reference in our DFT code, 2 runs (2 to 12 atoms): 3 to 14 s each on 8 vCPUs (AMD EPYC, Intel Xeon)."]}